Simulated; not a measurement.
{"formula": "MgAgAl", "space_group": "Amm2", "property": "Bader charges", "method": {"name": "r²SCAN, with Bader's analysis of the density", "program": "our DFT code", "known_error": "In our tests on over 100 crystals, our DFT code's and VASP's mean charges of an element differed by 0.01 e in the median, and by about 0.3 e at most, in perchlorates, where our DFT code's match a calculation with all the electrons."}, "notes": ["Sites are numbered by element in the order of the structure's list, and are given only where an element's atoms differ by 0.05 e or more.", "A Bader charge is not an oxidation state: in a salt it's usually smaller, and in an alloy it also counts how the atoms share the space.", "Our own script averages the atoms' charges, and gives any maximum of the density on a bond between two like atoms of a non-metal or metalloid to those atoms.", "Electrons between the atoms, as in an electride, count as an atom's unless the density has a maximum there."], "structure": {"cell": {"a": 8.765, "b": 5.43, "c": 9.166}, "sites": [["Mg", "4c", 0.1839, 0, 0], ["Mg", "4c", 0.3085, 0, 0.332], ["Ag", "4c", 0.2599, 0, 0.6585], ["Ag", "4d", 0, 0.247, 0.2643], ["Al", "2a", 0, 0, 0.5089], ["Al", "2b", 0.5, 0, 0.8346], ["Al", "4e", 0.5, 0.243, 0.08]], "relaxed_in": "r²SCAN", "starting_structure": "a calculated one from the Materials Project"}, "values": {"mean_charges_e": {"Mg": 1.55, "Ag": -1.67, "Al": 0.12}, "charges_of_unlike_sites_e": {"Ag1": -2.04, "Ag2": -1.3, "Al1": 0.76, "Al2": -0.14, "Al3": -0.08}, "mean_basin_volumes_Å3": {"Mg": 7.0, "Ag": 28.6, "Al": 18.9}}, "ground_state": {"method": "r²SCAN", "program": "our DFT code", "energy_above_hull_meV_per_atom": 23, "magnetic_order": "none"}, "notes_on_the_results": {"notes": ["The remaining notes are on the crystal's structure and ground state.", "The crystal lies 23 meV per atom above another structure of this formula, one from our own calculations in space group Cmcm."]}, "run_times": {"this_property": ["Our DFT code, r²SCAN single point with Bader charges (12 atoms, 500 k-points): 20 s on 16 vCPUs (Intel Xeon)."]}}